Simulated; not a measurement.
{"formula": "Sc4ZrAl", "space_group": "Cmmm", "property": "relaxed structure and formation energy", "method": {"name": "r²SCAN", "program": "dft", "known_error": "On alloys and other crystals with few anions or none in our tests, it missed measured formation enthalpies by 0.05 eV per atom and volumes by 1.5% on average. Its competing phases and elements may have used any of our builds. Put on one zero, their energies agreed within 0.13 meV per atom in nine of ten, but about one magnetic run in fifty ended in another state."}, "notes": ["A learned potential took the relaxation's first steps, and DFT finished it. No distortion of lower symmetry was looked for, except any that an order of spins or orbitals brings, so the crystal may be unstable against one.", "The hull is built from a list of measured and predicted phases of these elements, in the same method. Most of those were relaxed by a learned potential and then loosely by DFT, which in a few left the potential's cell as it was.", "In our tests the cohesive energies of 22 transition metals missed by 0.4 eV per atom on average, and a compound carries its elements' errors in proportion.", "The states at the Fermi level are averaged over about 0.1 eV.", "A label such as Sc1 counts that element's sites, in the structure's order.", "The formation energy is relative to hcp Sc (ferromagnetic in r²SCAN, unlike the real metal; the moments lower that metal by about 40 meV per Sc atom), ω-Zr (lower in r²SCAN than its usual form) and fcc Al.", "Our list of phases has no other structure of this formula, so none was compared."], "caution": "Some of these results are doubtful; see the notes after them.", "values": {"formation_energy_eV_per_atom": -0.134, "energy_above_hull_meV_per_atom": 67, "cohesive_energy_eV_per_atom": 4.37, "band_gap_eV": 0.0, "states_at_fermi_level_per_eV_per_atom": 1.06, "unenhanced_sommerfeld_coefficient_mJ_per_K2_per_mol_of_atoms": 2.5, "density_g_per_cm3": 3.66, "volume_Å3_per_atom": 22.52, "magnetic_order": "antiferromagnetic", "kind_of_order_is_decided_in_this_method": true, "net_moment_μB_per_formula_unit": 0.0, "dimensions_of_bonding": 3, "is_polar": false, "nearest_neighbours_Å": {"Sc–Zr": 3.07, "Sc–Al": 3.09, "Sc–Sc": 3.12}, "neighbours": {"Sc1": "8 Sc (4 at 3.12, 2 at 3.32 and 2 at 3.37 Å), 2 Al at 3.14 Å and 2 Zr at 3.16 Å [cuboctahedron]", "Sc2": "2 Zr at 3.07 Å, 2 Al at 3.09 Å and 8 Sc (4 at 3.12, 2 at 3.37 and 2 at 3.45 Å) [cuboctahedron]", "Zr": "8 Sc (4 at 3.07 and 4 at 3.16 Å) and 4 Al at 3.11 Å [cuboctahedron]", "Al": "8 Sc (4 at 3.09 and 4 at 3.14 Å) and 4 Zr at 3.11 Å [cuboctahedron]"}, "lowest_mixture_of_other_formulas": [{"formula": "Sc3Al", "space_group": "P6_3/mmc", "share_of_atoms": 0.667, "formation_energy_eV_per_atom": -0.295, "structure_is_from": "the Materials Project"}, {"formula": "ScZr8", "space_group": "P6/mmm", "share_of_atoms": 0.188, "formation_energy_eV_per_atom": -0.02, "structure_is_by_analogy": true}, {"formula": "Sc", "share_of_atoms": 0.146}], "energy_above_that_mixture_meV_per_atom": 67}, "structure": {"cell": {"a": 4.432, "b": 13.926, "c": 4.378}, "sites": [["Sc", "4i", 0, 0.3386, 0], ["Sc", "4j", 0, 0.1549, 0.5], ["Zr", "2a", 0, 0, 0], ["Al", "2c", 0.5, 0, 0.5]], "relaxed_in": "r²SCAN", "before_relaxation": {"source": "a calculated one from the Alexandria database", "space_group": "Cmmm", "cell": {"a": 4.407, "b": 13.843, "c": 4.391}, "sites": [["Sc", "4i", 0, 0.3383, 0], ["Sc", "4j", 0, 0.1561, 0.5], ["Zr", "2a", 0, 0, 0], ["Al", "2c", 0.5, 0, 0.5]]}}, "notes_on_the_results": {"notes": ["Only some starts reach its moments, and DFT often gives such a metal moments that the real one lacks, so this one's may not be real."]}, "run_times": {"relaxation_and_ground_state": ["The learned potential PET-MAD, first guess at the structure, which DFT may not use (6 atoms): 11 s on 4 vCPUs (AMD EPYC).", "r²SCAN single point, 18 runs: from 7 s (6 atoms, 240 k-points, light settings) to 44 s (6 atoms, 240 k-points, spin-polarised, light settings) on 4 vCPUs (AMD EPYC), summing to 5.3 min.", "r²SCAN single point, 4 runs (spin-polarised): from 13 s (12 atoms, 120 k-points, light settings) to 34 s (24 atoms, 60 k-points, light settings) on 16 vCPUs (AMD EPYC), summing to 82 s.", "r²SCAN relaxation, 3 runs (spin-polarised): from 14 s (6 atoms, 270 k-points, 5 steps) to 18 s (12 atoms, 135 k-points, 4 steps) on 16 vCPUs (AMD EPYC), summing to 47 s.", "r²SCAN single point with band energies (12 atoms, 384 k-points, bands at 161 k-points, spin-polarised): 33 s on 16 vCPUs (AMD EPYC).", "Together these used 65 vCPU-minutes."]}}